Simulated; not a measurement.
{"formula": "RbPbTaS4", "space_group": "P2_1/m", "property": "spin–orbit splittings at the band edges", "method": {"name": "r²SCAN with spin–orbit coupling", "program": "dft", "known_error": "In our tests on 11 semiconductors with no atom heavier than tellurium, r²SCAN's split-off energies were typically 5% under the measured ones (in Carrier and Wei, arXiv:cond-mat/0403409), while its gaps are usually too narrow, and its spin splittings have had only one test against measurement (Sakano et al., arXiv:1205.3005)."}, "notes": ["The bands, and so the gap, were made self-consistent with spin–orbit coupling, with no atom moved.", "The crystal has an inversion, which with time reversal keeps every level twofold, so no band's spins are split.", "Coordinates of k are in the reciprocal axes of the conventional cell.", "The remaining notes are on the crystal's structure and ground state.", "The gap in r²SCAN+rVV10 is typically 20 to 30% too narrow, by our tests.", "With spin–orbit coupling a gap in r²SCAN+rVV10 is usually too narrow, so it needn't be nearer the real one than the gap without."], "values": {"r²SCAN_gap_without_the_coupling_eV": 2.78, "r²SCAN_gap_with_the_coupling_eV": 2.56, "valence_top_at": "near k = (0.5, 0.38, 0)", "conduction_bottom_at": "near k = (0.5, 0.12, −0.5)", "valence_spin_splitting_meV": 0, "valence_spin_splitting_coefficient_α_eV_Å": 0, "conduction_spin_splitting_meV": 0, "conduction_spin_splitting_coefficient_α_eV_Å": 0}, "structure": {"cell": {"a": 6.952, "b": 6.959, "c": 8.859, "beta": 107.42}, "sites": [["Rb", "2e", 0.228, 0.25, 0.4364], ["Pb", "2e", 0.2593, 0.25, 0.9472], ["Ta", "2e", 0.7138, 0.25, 0.8178], ["S", "2e", 0.9084, 0.25, 0.6528], ["S", "2e", 0.9149, 0.25, 0.0721], ["S", "4f", 0.4984, 0.0059, 0.2235]], "relaxed_in": "r²SCAN+rVV10", "starting_structure": "a calculated one from the Alexandria database"}, "ground_state": {"method": "r²SCAN+rVV10", "program": "dft", "energy_above_hull_meV_per_atom": 18, "magnetic_order": "none"}, "notes_on_the_results": {"notes": ["Without the coupling, neither edge is a threefold level that lies clear of the other bands, so no split-off energy is given."]}, "run_times": {"this_property": ["r²SCAN single point, 2 runs (14 atoms): 18 s (24 k-points) and 35 s (96 k-points) on 4 vCPUs (Intel Xeon).", "r²SCAN single point with band energies, 3 runs (14 atoms, 24 k-points): from 7 s (bands at 76 k-points) to 14 s (bands at 68 k-points) on 16 vCPUs, summing to 30 s.", "r²SCAN+SOC single point with band energies (14 atoms, 24 k-points, with a search for the band edges over many further k-points): 14 s on 16 vCPUs (Intel Xeon).", "Together these used 15 vCPU-minutes."]}}